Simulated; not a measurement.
{"molecule": "SiF3(NEtMe)", "what": "The cross section and rate for the ionisation of (ethylmethylamino)trifluorosilane by electrons, with its polarisability, in the gas", "formula": "C3H8F3NSi", "ligands": {"NEtMe": "ethylmethylamido"}, "about": "Each species is calculated as one molecule in vacuum, in its lowest form found. Molecules are chosen to fill series, and some have never been made.", "series": ["The ions of Si(NEtMe)X3, in the gas", "The ions of SiF3X, in the gas"], "method": {"structure": "The lowest form found of the neutral, a singlet, from starts that the learned potential OrbMol-v2 proposed. It was relaxed in ωB97X-D3(BJ), in PySCF.", "cross_section": "The binary-encounter-Bethe (BEB) model of Kim and Rudd (Phys. Rev. A 50, 3954), a formula with no fitted constant, on the binding and kinetic energies of Hartree–Fock orbitals from PySCF 2.15.1. Those are in def2-TZVP. The level with the largest share (99%) of the orbital that ωB97X-D3(BJ)'s ion lacks is moved to ωB97M-V's vertical ionisation energy, as is any that lies above that, and the others keep Hartree–Fock's energies, which are often too deep. The rates depend strongly on those levels, so they're rougher than the peak. It's the total over all the ions that a collision gives, but leaves out excitation followed by autoionisation. Orbitals of like energies are listed together. Atoms beyond Ne have that basis uncontracted, and SBKJC core potentials, after Huo and Kim (Chem. Phys. Lett. 319, 576). Ionisation from those cores is left out.", "on_G₀W₀'s_levels": "The same sum, on ωB97X-D3(BJ)'s orbitals in that basis, with their binding energies from PySCF's G₀W₀ (density-fitted, by analytic continuation), and with no level moved. Each estimates a band of the photoelectron spectrum, without spin–orbit coupling, though beyond about 20 eV a real band often breaks up into satellites. Levels that DFT puts deeper than 40 eV only keep DFT's energies, and are marked so. A level's make-up is Löwdin's, in the free atoms' orbitals.", "dipole_and_polarisability": "ωB97M-V without its VV10 term, in PySCF, with all electrons in x2c-TZVPPall and diffuse functions. The polarisability is the electronic part alone, from the dipole in small static fields."}, "checks_against_measurements": ["On 13 measured peak cross sections of main-group molecules (etchants, CO2 and halides of Si, Ga, Ge and Sn), BEB on Hartree–Fock's levels is off by a mean of 1.54 Å² (20.6%), and it misses the limits that were set beforehand (20% in values, 50% in their differences, and 85% of those with the right sign). Its mean signed error is -9.8%, and its largest is 3.71 Å². Its differences between related molecules are 38% off, and 10 of the 11 that are clearly not zero have the right sign. On those 13, BEB on G₀W₀'s levels is off by 22.7%, and misses the limits too. On 7 more (alcohols, oxides of nitrogen and C2H2), which are too few to judge, the two are off by 12.5% and 20.6%, or 16.1% and 19.5% with a rough value for SiMe4.", "The rates, and the cross sections away from the peak, aren't checked.", "On 240 measured photoelectron bands up to 20 eV, of 50 small closed-shell molecules with no metal (matched in order), G₀W₀ is off by a mean of 0.24 eV (1.6%) and at most 1.0 eV, which passes the limit of 3% that was set beforehand. On 58 measured first bands of closed shells, many with heavy atoms, G₀W₀ is off by a mean of 0.15 eV (1.3%) and at most 0.5 eV, which passes the limit of 3% that was set beforehand. Radicals' aren't checked.", "On 16 measured polarisabilities (of hydrides, halides, three metallocenes and OsO4), ωB97M-V is off by a mean of 0.31 Å³ (3.6%), which passes the limit of 6% that was set beforehand, as do its trends. It had no case like this one, so this counts as unchecked."], "vertical_ionisation_energy_eV": {"ωB97M-V": 9.4, "PBE0-D3(BJ)": 9.24, "r²SCAN-D4": 9.09, "B2GP-PLYP-D3(BJ)": 9.41, "CCSD(T)": 9.51}, "Hartree–Fock_orbitals_[binding_eV,kinetic_eV,electrons]": [[10.7, 43.7, 2, "moved to the ionisation energy"], [13.5, 31.7, 2], [14.1, 34.9, 2], [14.6, 32.4, 2], [15.3, 29.3, 2], [15.8, 35.3, 2], [16.6, 34.7, 2], [17.4, 50.2, 2], [17.4, 86.3, 2], [17.9, 57.9, 2], [18.0, 72.5, 4], [18.7, 80.0, 4], [19.6, 57.0, 2], [20.1, 76.2, 4], [21.6, 62.7, 2], [23.0, 42.0, 2], [25.3, 37.3, 2], [27.9, 37.1, 2], [33.4, 46.4, 2], [43.4, 104.7, 4], [44.2, 97.9, 2], [306.4, 436.0, 6], [423.5, 601.8, 2], [715.7, 1013.4, 6]], "BEB_cross_section_Å²": {"10 eV": 0.0745, "12 eV": 0.334, "15 eV": 0.85, "20 eV": 2.94, "30 eV": 7.55, "50 eV": 12.2, "70 eV": 13.8, "100 eV": 14.1, "200 eV": 12.1, "500 eV": 7.5, "1000 eV": 4.66}, "its_peak": {"eV": 92, "Å²": 14.1}, "BEB_rate_coefficient_for_Maxwellian_electrons_m³_per_s": {"kT = 2 eV": {"value": 1.8e-16, "with_the_methods'_highest_and_lowest_ionisation_energies": [1.7e-16, 2.1e-16]}, "kT = 3 eV": {"value": 1.5e-15, "with_the_methods'_highest_and_lowest_ionisation_energies": [1.5e-15, 1.7e-15]}, "kT = 5 eV": {"value": 1.2e-14, "with_the_methods'_highest_and_lowest_ionisation_energies": [1.1e-14, 1.2e-14]}, "kT = 10 eV": {"value": 7.4e-14, "with_the_methods'_highest_and_lowest_ionisation_energies": [7.3e-14, 7.5e-14]}}, "on_G₀W₀'s_levels": {"G₀W₀_levels_[binding_eV,kinetic_eV,electrons,make-up]": [[9.7, 45.8, 2, "67% N 2p"], [12.8, 33.3, 2, "46% C 2p, 42% H 1s"], [13.3, 36.8, 2, "44% C 2p, 32% H 1s"], [13.8, 33.6, 2, "61% C 2p, 27% H 1s"], [14.4, 34.2, 2, "58% C 2p, 31% H 1s"], [14.9, 48.5, 2, "37% C 2p, 25% F 2p"], [15.3, 87.3, 2, "94% F 2p"], [15.6, 74.0, 4, "76% F 2p"], [15.9, 48.9, 2, "36% C 2p, 32% F 2p"], [16.5, 72.6, 6, "81% F 2p"], [16.6, 41.5, 2, "42% C 2p, 21% F 2p"], [17.8, 44.2, 2, "31% F 2p, 28% C 2p"], [18.0, 73.5, 4, "82% F 2p"], [19.6, 62.2, 2, "56% F 2p"], [20.8, 39.9, 2, "23% C 2s, 23% H 1s"], [22.6, 38.3, 2, "36% C 2s, 29% H 1s"], [24.6, 38.2, 2, "53% C 2s, 26% H 1s"], [28.6, 47.2, 2, "45% N 2s, 24% C 2s"], [37.5, 105.6, 4, "88% F 2s"], [38.3, 96.7, 2, "81% F 2s"], [280.3, 435.5, 6, "99% C 1s", "DFT's"], [392.4, 601.3, 2, "100% N 1s", "DFT's"], [673.9, 1012.8, 6, "100% F 1s", "DFT's"]], "BEB_cross_section_Å²": {"10 eV": 0.0319, "12 eV": 0.264, "15 eV": 0.947, "20 eV": 3.74, "30 eV": 8.97, "50 eV": 14.0, "70 eV": 15.6, "100 eV": 15.9, "200 eV": 13.4, "500 eV": 8.31, "1000 eV": 5.15}, "its_peak": {"eV": 90, "Å²": 15.9}, "BEB_rate_coefficient_for_Maxwellian_electrons_m³_per_s": {"kT = 2 eV": 1.8e-16, "kT = 3 eV": 1.7e-15, "kT = 5 eV": 1.4e-14, "kT = 10 eV": 8.7e-14}, "agreement": "Its first level, at 9.71 eV, is 3% above ωB97M-V's vertical ionisation energy. Its peak is 13% above that on Hartree–Fock's levels, and its rate at kT = 3 eV is 12% above theirs."}, "in_ωB97M-V": {"dipole_moment_D": 3.01, "mean_polarisability_Å³": 10.0}, "atoms_in_ωB97X-D3(BJ)_Å": "Si 0.000 0.000 0.000; F 0.996 0.879 0.861; F -0.264 0.709 -1.390; F 0.809 -1.323 -0.344; C -1.535 -1.942 2.648; C -1.457 -0.466 2.263; N -1.441 -0.226 0.820; C -2.694 -0.477 0.120; H -2.454 -2.414 2.267; H -1.533 -2.055 3.744; H -0.674 -2.497 2.242; H -2.312 0.086 2.694; H -0.550 -0.016 2.698; H -2.985 -1.541 0.142; H -3.506 0.113 0.579; H -2.610 -0.170 -0.932", "run_times": ["ωB97X-D3(BJ) relaxations of a neutral species, with its vibrations, and its single points in four functionals and with spin–orbit coupling, and its ions at that structure, its Hartree–Fock orbitals and its dipole in small fields, in PySCF (16 atoms): 584 s on 8 vCPUs (AMD EPYC).", "ωB97X-D3(BJ) single points of a neutral and its cation, with the neutral's Hartree–Fock orbitals and G0W0 levels, in PySCF (16 atoms): 93 s on 8 vCPUs (AMD EPYC)."]}